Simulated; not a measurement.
{"material": "amorphous Fe₅₆P₂₄B₂₀", "nominal_atomic_percent": {"B": 20.0, "Fe": 56.0, "P": 24.0}, "how_its_cells_were_made": "The learned potential PET-OMat-S 1.0 cooled 4 melts of about 100 atoms (starting temperature 2200 to 2300 K) at 60 to 63 K/ps, with its pressure corrected to DFT's, to 45% of their starting temperature, and then to 300 K in a few ps. VASP, in r²SCAN at one k-point, with collinear spin from a ferromagnetic start, then relaxed each glass's atoms and volume at 0 K. So fast a quench leaves more disorder than a real glass has, and the composition may really crystallise or unmix.", "cell": "Number 4 of 4. One cell's values scatter about the glass's.", "atoms_in_the_cell": {"B": 20, "Fe": 56, "P": 24}, "structure": {"method": "A learned potential's quench, relaxed in r²SCAN by VASP.", "cubic_cell_side_angstrom": 10.199, "positions_angstrom": {"B": [[6.35, 9.87, 8.95], [1.03, 1.91, 5.75], [10.12, 5.15, 10.04], [5.85, 0.92, 0.06], [10.0, 1.27, 0.13], [8.07, 2.06, 5.3], [4.03, 9.07, 1.63], [9.07, 7.5, 3.39], [2.42, 9.05, 0.85], [2.88, 1.88, 5.81], [1.39, 8.16, 5.99], [1.45, 7.53, 0.83], [0.36, 6.64, 3.61], [8.43, 5.31, 0.19], [0.19, 7.41, 2.1], [1.07, 3.99, 0.31], [2.72, 10.07, 8.07], [0.17, 0.95, 6.93], [1.06, 0.06, 8.04], [0.89, 2.46, 9.69]], "Fe": [[8.39, 9.46, 3.1], [1.95, 1.95, 7.77], [1.86, 6.38, 5.06], [9.81, 2.73, 4.11], [3.41, 8.25, 6.67], [2.33, 7.75, 2.69], [1.95, 0.03, 6.01], [5.12, 7.32, 2.37], [1.87, 5.79, 9.78], [2.53, 0.12, 2.46], [7.06, 3.52, 6.75], [0.42, 9.39, 1.36], [7.35, 3.48, 3.89], [9.58, 2.91, 6.58], [7.08, 7.6, 4.34], [9.8, 7.12, 0.05], [6.0, 9.08, 0.7], [9.58, 0.64, 5.05], [0.84, 4.07, 8.37], [6.9, 1.12, 3.79], [4.22, 0.69, 7.05], [6.25, 9.53, 6.8], [9.31, 3.28, 0.07], [4.3, 0.65, 4.55], [6.17, 1.6, 8.26], [4.11, 9.84, 9.58], [7.21, 4.22, 1.51], [5.36, 7.87, 8.4], [1.66, 8.53, 9.15], [4.35, 3.11, 6.74], [9.62, 9.61, 9.19], [8.9, 5.13, 8.26], [4.9, 0.79, 1.92], [3.61, 7.48, 0.38], [1.72, 0.64, 9.94], [7.79, 6.92, 1.5], [5.91, 5.26, 5.3], [7.95, 0.9, 9.99], [0.52, 8.74, 4.11], [0.97, 2.41, 1.67], [7.53, 8.07, 9.31], [8.21, 0.74, 7.17], [4.73, 4.56, 2.98], [3.44, 5.44, 7.05], [8.67, 5.53, 3.53], [4.12, 6.92, 4.5], [2.03, 1.85, 3.98], [1.01, 5.42, 2.02], [1.91, 3.74, 5.64], [4.21, 2.1, 9.47], [6.65, 5.34, 9.45], [10.06, 9.1, 6.8], [3.17, 4.12, 0.72], [1.07, 6.81, 7.55], [9.55, 6.95, 5.53], [7.28, 6.49, 7.06]], "P": [[5.57, 4.98, 7.62], [3.22, 7.04, 8.5], [8.4, 9.12, 0.88], [0.27, 0.68, 3.03], [5.52, 7.52, 6.1], [2.96, 8.92, 4.47], [6.08, 1.59, 5.9], [3.72, 4.7, 4.89], [5.9, 9.3, 3.09], [8.27, 9.13, 5.48], [8.34, 4.98, 5.68], [4.09, 2.44, 3.17], [9.29, 3.84, 2.23], [5.75, 6.91, 0.26], [5.39, 3.9, 0.28], [6.53, 5.7, 3.05], [6.91, 1.97, 1.62], [8.21, 2.72, 8.48], [3.31, 5.9, 1.99], [0.42, 5.06, 6.39], [9.15, 7.5, 7.97], [3.05, 3.85, 8.57], [1.41, 3.88, 3.53], [3.08, 1.87, 1.13]]}}, "density": {"method": "The volume that VASP's r²SCAN gave after the learned potential's quench.", "known_error": "Against 31 measured amorphous metals it was 3% high on average, and its root-mean-square error in a change was 9%.", "g_per_cm3": 6.4}}